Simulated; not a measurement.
{"formula": "YCr2Fe10", "space_group": "Immm", "property": "magnetocrystalline anisotropy and orbital moments", "method": {"name": "r²SCAN with spin–orbit coupling, in the projected form, by second variation, summed by tetrahedra, without the spins' canting", "program": "dft", "known_error": "On 20 ferromagnetic metals in our tests, given their measured structures and orders, it had the measured easy direction for 16 and the anisotropy constant within a factor of two for 10, but another order can reverse its sign. r²SCAN has no unique form for spins that can tilt. On 60 random magnets with small cells, in the DFT code but with smearing, older PAW data and coarser k-meshes, the spin–orbit part in its multicollinear form, which we trust less, differed from the projected form's by a median of 21%, and had the other sign for 6."}, "notes": ["The anisotropy field is 2K/M, the magnetic hardness is √(K/μ₀M²), and the bound on the energy product is for a coercivity as large as that field.", "The anisotropy is for 0 K, and includes the dipolar energy. We haven't tested the orbital moments against measurements.", "The remaining notes are on the crystal's structure and ground state.", "r²SCAN puts the magnetic metals Cr, Fe and Co too low in energy beside many of their compounds, so one that has been made can seem unstable, most of all where that element is among its competing phases.", "r²SCAN can give a metal moments that are too large, or that the real one lacks, and can choose the wrong order."], "caution": "Some of these results are doubtful; see the notes after them.", "values": {"anisotropy_constant_MJ_per_m3": 0.32, "anisotropy_energy_meV_per_magnetic_atom": 0.029, "easy_axis": "c", "hard_axis": "a", "direction_is_clear_of_the_k_point_error": true, "anisotropy_field_T": 0.51, "magnetic_hardness_parameter": 0.4, "bound_on_the_energy_product_kJ_per_m3": 439, "spin_magnetisation_T": 1.59, "orbital_moments_μB": {"spins along c": {"Y": -0.009, "Cr": -0.03, "Fe1": 0.049, "Fe2": 0.044, "Fe3": 0.043, "Fe4": 0.04}, "spins along b": {"Y": -0.006, "Cr": -0.016, "Fe1": 0.04, "Fe2": 0.049, "Fe3": 0.042, "Fe4": 0.041}}}, "measured": ["Measured on YFe10Cr2 (ThMn12 type, I4/mmm): saturation moment per atom 1.15 μB (293 K).", "Measured on YFe10Cr2 (ThMn12 type, I4/mmm): saturation moment per atom 1.31 μB (average per 3d transition metal atom)."], "structure": {"cell": {"a": 4.821, "b": 8.473, "c": 8.472}, "sites": [["Y", "2a", 0, 0, 0], ["Cr", "4i", 0, 0, 0.369], ["Fe", "4g", 0, 0.3555, 0], ["Fe", "4h", 0, 0.2936, 0.5], ["Fe", "4j", 0.5, 0, 0.2312], ["Fe", "8k", 0.25, 0.25, 0.25]], "relaxed_in": "r²SCAN", "starting_structure": "a calculated one from the Materials Project"}, "ground_state": {"method": "r²SCAN", "program": "dft", "energy_above_hull_meV_per_atom": 104, "magnetic_order": "ferrimagnetic"}, "notes_on_the_results": {"notes": ["In the calculated order, spins are opposed in all of the Cr–Cr pairs at 2.22 Å and in none of the Fe4–Fe4 pairs at 2.41 Å. An element's sites are numbered as they come in the structure. The real crystal's pattern can be another.", "Spin–orbit coupling is added to the collinear state by second variation. In r²SCAN the spin moments within atomic spheres are Y −0.35; Cr 1.78 and −2.55; Fe1 2.91; Fe2 2.84; Fe3 2.72; Fe4 2.54 μB. The magnetic atoms are taken to be those of Cr, Fe1, Fe2, Fe3 and Fe4.", "The easiest direction is c. Spins along b cost 0.0292 meV per magnetic atom more, and along a, the hardest, 0.0477. The barrier between the first two is K = 0.324 MJ/m³, to within about 0.020 from the k-points and how they are summed.", "In meV per magnetic atom, the energy along b less that along c is made of +0.0049 from spin–orbit coupling in second variation with smearing, +0.0036 from removing the smearing and +0.0207 from the dipolar fields between the atoms (without a sample's shape). Half the change in each element's spin–orbit energy is Y +0.0016, Cr +0.0173, Fe −0.0139. That splits what two elements cause together equally between them, and would add up to the first part if second order were exact. The shares leave out what removing the smearing adds, so they are at best a rough guide to which element causes the anisotropy.", "Orbital moments are means over a site's atoms, projected on orthogonalised (Löwdin) atomic orbitals, in second variation, and positive where parallel to the atom's spin.", "The elements' parts nearly cancel, so second variation may be far off a self-consistent result.", "The dipolar part is summed over the spin density of the run without spin–orbit coupling. It leaves out each atom's field on itself, taking an atom to be all the points that lie nearest to it. With touching spheres as the atoms, it would be +0.0205 meV per magnetic atom, in place of +0.0207.", "In its projected form, r²SCAN sees the spin density only along the direction that is being tested, so a tilt of the spins away from that direction has no exchange field. Symmetry lets the spins cant when they lie along some of these directions. The projected form leaves out the energy of that canting, which can exceed the whole anisotropy, and reverse its sign.", "The finest k-mesh has 2,880 points. The directions' energies are summed on it by tetrahedra, which have no smearing but converge more slowly with the k-mesh. The density, the spin and orbital moments and the elements' shares have a Gaussian smearing of 0.1 eV. The PAW data and the cutoff, of 561 eV, are the defaults of the DFT code.", "The remaining notes are on the crystal's structure and ground state.", "In its magnetic order, a distortion shifts atoms by up to 0.05 Å, which is averaged out in the structure that is given."]}, "run_times": {"this_property": ["r²SCAN single point (13 atoms, 360 k-points, spin-polarised): 84 s on 8 vCPUs (Intel Xeon).", "NumPy and SciPy, dipolar sum over the spin density: 4 s on 8 vCPUs (Intel Xeon).", "r²SCAN single point with force-theorem magnetic anisotropy, continued from the converged state (13 atoms, 360 k-points, 2,880-point k-mesh for the non-self-consistent bands, spin-polarised): 12 min on 8 vCPUs (Intel Xeon).", "Together these used 1.8 vCPU-hours."]}}